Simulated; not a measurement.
{"title": "Cr dissolved in Nb", "series": ["Cr in elemental metals, between the sites", "Cr in elemental metals, on the host's site", "Guests in Nb, between the sites", "Guests in Nb, on the host's site"], "method": "Plane-wave PAW DFT in our DFT code, in a neutral periodic cell of the ideal crystal, of fixed size, at 0 K, with no zero-point energy or spin–orbit coupling. The learned potential PET-OMat-S 1.0 proposed starting structures, and gives none of the values. r²SCAN relaxed them with quicker settings: a 2×2×2 k-mesh, a smearing of 0.2 eV, coarser grids, larger cores for a host's late metals, and plane waves that fade out around 390 eV. r²SCAN's energies are single points at those structures, on a 5×5×5 mesh (interpolated from a coarser one) with that cutoff at 510 eV and a search for lower electronic and magnetic states, and are extrapolated from a smearing of 0.1 eV to none. PBEsol, RPBE and optB86b-vdW gave single points on the coarse mesh, with spin only where r²SCAN has moments and with those structures stretched to each one's own lattice, and take r²SCAN's correction for the mesh.", "definitions": "A solution energy is that of putting one guest atom in the crystal, and is positive where that costs energy. The guest comes from body-centred cubic Cr, begun antiferromagnetic, whose atoms' moments, in μB, are 2.5 in r²SCAN, 0.0 in PBEsol, 1.4 in RPBE and 0.8 in optB86b-vdW. A removed host atom joins the host. A relaxation volume is by how much the defect would swell a free crystal, from the cell's pressure. The strain energy is roughly what that swelling would take off the solution energy, and hasn't been taken off. A route's highest saddle includes the making of any vacancy, and so is its activation energy in equilibrium, along its easiest direction. Routes and sites that aren't listed aren't compared, and may be lower.", "known_errors": "These solution energies haven't been checked against measurements. Fast diffusers' activation energies in Ti and Zr were on average 24% off the measured ones. That misses our mark for the values. In tests, a final mesh 1.6 times as dense moved 9 solution energies by 0.03 eV on average (0.9% of their size, and 0.06 eV at most). Cells of twice the size moved 15 solution energies by 0.05 eV on average (1.4% of their size, and 0.19 eV at most). VASP in our DFT code's place moved 9 solution energies by 0.01 eV on average (0.3% of their size, and 0.03 eV at most).", "host": {"name": "Nb", "structure": "body-centred cubic", "space_group": "Im-3m (229)", "r²SCAN lattice constants, Å": [3.304, 3.304, 3.304], "r²SCAN bulk modulus, GPa": 175, "supercell": "108 sites, at least 14.02 Å from their images"}, "sites": {"on the Nb site": {"solution energy, eV": {"r²SCAN": 0.51, "PBEsol": 0.6, "RPBE": 0.5, "optB86b-vdW": 0.58}, "agreement": "r²SCAN, PBEsol, RPBE and optB86b-vdW put it from 0.50 to 0.60 eV, a spread of 20% of r²SCAN's value.", "in r²SCAN": {"guest's nearest atoms' distances, Å": {"Nb": [2.84, 2.84, 2.85, 2.85, 2.85, 2.85, 2.85, 2.85, 3.27, 3.27, 3.27, 3.27, 3.27, 3.27]}, "guest's Bader charge, e": -0.2, "guest's Bader volume, Å³": 15.7, "guest's moment, μB": 2.78, "relaxation volume, Å³": -3.6, "guest's moment in the other methods, μB": {"PBEsol": 0.59, "RPBE": 1.93, "optB86b-vdW": 1.07}, "those distances in the perfect crystal, Å": {"Nb": [2.86, 2.86, 2.86, 2.86, 2.86, 2.86, 2.86, 2.86, 3.3, 3.3, 3.3, 3.3, 3.3, 3.3]}, "guest's distance from the site, Å": 0.0, "largest move of a host atom, Å": 0.03, "strain energy of the fixed cell, eV": 0.0, "atoms around the guest (x y z from it, Å)": "Nb 1.64 1.64 1.64; Nb 1.64 1.64 -1.64; Nb -1.65 -1.64 1.64; Nb -1.64 1.64 1.64; Nb 1.64 -1.65 -1.64; Nb -1.65 -1.64 -1.64; Nb 1.64 -1.65 1.64; Nb -1.65 1.65 -1.65; Nb 0.00 3.27 0.00; Nb 3.27 0.00 0.00; Nb 0.00 0.00 3.27; Nb 0.00 0.00 -3.27; Nb -3.27 0.00 0.00; Nb 0.00 -3.27 0.00"}}, "added, as an interstitial": {"solution energy, eV": {"r²SCAN": 3.18, "PBEsol": 3.18, "RPBE": 2.99, "optB86b-vdW": 3.09}, "agreement": "r²SCAN, PBEsol, RPBE and optB86b-vdW put it from 2.99 to 3.18 eV, a spread of 6% of r²SCAN's value.", "in r²SCAN": {"form": "The guest lies off the sites, 1.47 Å from the nearest. Empty or shared sites: Nb (1.5 Å from the guest), Nb (1.5 Å from the guest). An atom of Nb lies off the sites, 2.21 Å from the guest. An atom of Nb lies off the sites, 2.21 Å from the guest.", "guest's nearest atoms' distances, Å": {"Nb": [2.21, 2.21, 2.55, 2.56, 2.74, 2.76]}, "guest's Bader charge, e": -0.71, "guest's Bader volume, Å³": 14.8, "guest's moment, μB": 0.0, "relaxation volume, Å³": 18.5, "atoms around the guest (x y z from it, Å)": "Nb 1.60 -0.89 -1.23; Nb -0.87 1.59 1.26; Nb -2.36 -0.57 -0.79; Nb -0.55 -2.37 0.81; Nb -0.55 1.06 -2.47; Nb 1.07 -0.56 2.48; Nb 1.07 2.68 -0.80; Nb 2.69 1.06 0.82; Nb -0.56 -2.21 -2.44; Nb -2.20 -0.58 2.46", "strain energy of the fixed cell, eV": 0.1}}}, "compared": {"lowest of these sites": {"r²SCAN": "Nb site", "PBEsol": "Nb site", "RPBE": "Nb site", "optB86b-vdW": "Nb site"}, "each route's highest saddle over the guest on its lowest site, eV": {"as an interstitial": {"r²SCAN": 2.8, "PBEsol": 2.7, "RPBE": 2.62, "optB86b-vdW": 2.63}}}, "run_times": ["r²SCAN relaxation of the perfect supercell, in our DFT code (108 atoms): 98 s on 16 vCPUs (AMD EPYC).", "r²SCAN single points at the full cutoff, on the fine mesh with a search for lower electronic states, and on the coarse mesh, in our DFT code (108 atoms): 1,275 s on 16 vCPUs (AMD EPYC).", "single points in PBEsol, RPBE, optB86b-vdW, in our DFT code (108 atoms): 316 s on 8 vCPUs (AMD EPYC).", "relaxations of a reference crystal or molecule in each functional, in our DFT code, 4 runs (1 to 2 atoms): 7 to 24 s each on 8 vCPUs (AMD EPYC).", "a search for single sites' forms with the learned potential PET-OMat-S 1.0, which only proposes structures (108 atoms): 73 s on 4 vCPUs (AMD EPYC).", "r²SCAN relaxations of one site, in our DFT code (108 atoms): 470 s on 8 vCPUs (AMD EPYC 9755).", "r²SCAN single points at the full cutoff, on the fine mesh with a search for lower electronic states, and on the coarse mesh, in our DFT code, 3 runs (108 to 109 atoms): 41 to 48 s each on one H100.", "single points in PBEsol, RPBE, optB86b-vdW, in our DFT code, 2 runs (108 to 109 atoms): 18 to 45 s each on one H100.", "a search for forms and paths with the learned potential PET-OMat-S 1.0, which only proposes structures (109 atoms): 492 s on 8 vCPUs (AMD EPYC).", "a stretch of the search for the lowest path, which is many r²SCAN relaxations and elastic bands, in our DFT code (109 atoms): 1,464 s on one H100."]}